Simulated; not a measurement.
{"formula": "NaPdUSe3", "space_group": "Cmcm", "property": "band gap", "method": {"name": "HSE06, without phonons or spin–orbit coupling", "program": "dft", "known_error": "We have no test on such magnets, and in our tests on four magnetic dioxides of actinides HSE06 missed the measured gap by 0.3 eV on average."}, "notes": ["Whether the gap is direct is judged in the zone of the magnetic cell, which is twice as large as the crystal's primitive cell and folds its bands.", "Spin–orbit coupling, which is left out, splits a partly filled f shell, and may change this gap markedly.", "The remaining notes are on the crystal's structure and ground state.", "A partly filled 5f shell has several states in r²SCAN, and a calculation can end in one that is up to 0.1 eV per atom above the lowest, with another gap and another ranking of the magnetic orders.", "The ground state's moments on uranium are the spins alone, without the orbital moments that spin–orbit coupling brings. The real moments on uranium, and their order, may be quite different, or they may vanish.", "r²SCAN puts the filled 5f levels of uranium too high and the empty ones too low, so the real gap may be much wider than r²SCAN's.", "r²SCAN can choose the wrong magnetic order, or give one to a crystal that really has none."], "caution": "The crystal's structure or ground state is in some doubt; see the notes after the results.", "values": {"band_gap_eV": 0.54, "gap_type": "indirect", "least_direct_gap_eV": 0.86, "band_gap_with_spin_orbit_eV": null}, "structure": {"cell": {"a": 4.07, "b": 13.524, "c": 10.53}, "sites": [["Na", "4c", 0, 0.2426, 0.25], ["Pd", "4c", 0, 0.5331, 0.25], ["U", "4a", 0, 0, 0], ["Se", "4c", 0, 0.9192, 0.25], ["Se", "8f", 0, 0.3618, 0.5539]], "relaxed_in": "r²SCAN", "starting_structure": "a calculated one from the Alexandria database"}, "ground_state": {"method": "r²SCAN", "program": "dft", "energy_above_hull_meV_per_atom": 36, "band_gap_eV": 0.3, "band_gap_with_spin_orbit_eV": 0.29, "magnetic_order": "antiferromagnetic"}, "notes_on_the_results": {"notes": ["HSE06 with spin–orbit coupling isn't set up here for magnets. The change that the coupling makes in r²SCAN would leave a gap of 0.53 eV, but what it does to this partly filled shell there needn't hold in HSE06.", "The remaining notes are on the crystal's structure and ground state.", "The ground state's band edges weren't searched for again with spin–orbit coupling, so its gap with that may be too wide."]}, "run_times": {"this_property": ["HSE06 single point with band energies, 3 runs (24 atoms, 12 k-points, spin-polarised): from 18 min to 18 min (both of those: bands at 10 k-points) on 32 vCPUs, summing to 55 min.", "PBEsol+U single point, 2 runs (24 atoms, 6 k-points, spin-polarised): 11 to 13 min each on 4 vCPUs (Intel Xeon).", "PBEsol+U search for the lowest filling of the orbitals (24 atoms, 6 k-points, spin-polarised, light settings): 12 min on 16 vCPUs (Intel Xeon).", "Together these used 34 vCPU-hours."]}}